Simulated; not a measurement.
{"formula": "Fr2NaRuF6", "space_group": "Fm-3m", "property": "Mössbauer parameters", "of": {"nucleus": "99Ru"}, "method": {"name": "r²SCAN", "program": "dft", "known_error": "In our tests its isomer shifts missed 11 measured ones by 0.06 mm/s on average, of a range of 1.9."}, "notes": ["The parameters are for atoms at rest. Velocities are for the γ ray of 89.4 keV. The coupling is eQVzz, for the excited level's tabulated quadrupole moment Q of +231 mb (Stone, IAEA, INDC(NDS)-0833, 2021).", "The hyperfine field rests on the calculated magnetic order, leaves out its orbital and dipolar parts, which can be as large, and isn't given as a value. In our tests on two oxides, with parallel spins, it was 0.9 and 2.9 times the measured one.", "The isomer shift is against Ru metal, from the density at the nucleus by a straight line that is fitted to the measured shifts of 11 sites. Four of those are complex ions, which we calculated in salts of our own choice. We haven't compared this nucleus's calculated couplings with measured ones.", "The gradients are those of the magnetic state, whose order, uneven filling of the orbitals or slight distortion can give a site a gradient or an asymmetry that the structure's symmetry forbids.", "The gradient at Ru depends on how its open d shell is filled, which spin–orbit coupling, left out here, can change. In our tests on four salts of Fe with nearly degenerate d orbitals, the splittings were mostly 1.6 to 3 times too large.", "The remaining notes are on the crystal's structure and ground state.", "Nearly all the compounds of Fr from which the hull is built are copies of like elements' compounds, so a missing competing phase is likelier than usual.", "The magnetic orders were compared without spin–orbit coupling, which is strong on Ru, and can change which is lowest.", "r²SCAN can choose the wrong magnetic order, or give one to a crystal that really has none."], "caution": "The crystal's structure or ground state is in some doubt; see the notes after the results.", "values": {"sites": {"Ru": {"isomer_shift_mm_per_s": -0.78, "quadrupole_coupling_mm_per_s": -1.82, "Vzz_1e21_V_per_m2": -23.5, "asymmetry": 0, "Vzz_axis": "along ⟨100⟩ (towards a neighbouring F)", "contact_hyperfine_field_T": null}}}, "structure": {"cell": {"a": 8.892}, "sites": [["Fr", "8c", 0.25, 0.25, 0.25], ["Na", "4a", 0, 0, 0], ["Ru", "4b", 0.5, 0.5, 0.5], ["F", "24e", 0.2723, 0, 0]], "relaxed_in": "r²SCAN", "starting_structure": "a guess, made by putting other elements into another crystal's structure, with its cell estimated from like compounds, by learned potentials and a fit to DFT's volumes"}, "ground_state": {"method": "r²SCAN", "program": "dft", "energy_above_hull_meV_per_atom": 10, "magnetic_order": "ferromagnetic", "kind_of_order_is_decided_in_this_method": false}, "notes_on_the_results": {"notes": ["At Ru the calculation gives a contact hyperfine field of −23.4 T, counted as positive along the crystal's net spin moment.", "By Löwdin's projections, Ru's d orbitals hold 6.25 electrons, and dxy + dx²−y² − (dxz + dyz)/2 − dz² is −0.78, with z along the axis of Vzz. These counts move charge from anions to cations, so they compare only between sites with like neighbours, and to about 0.03 electron. A positive imbalance makes Vzz more positive, but uneven p orbitals, which aren't counted, often outweigh it.", "The structure's symmetry would allow no gradient at Ru, but the calculated crystal lies slightly off that symmetry, by too little to be shown.", "The remaining notes are on the crystal's structure and ground state.", "The magnetic order is undecided, since the lowest states are too close to rank with confidence.", "The gap depends on the order: in r²SCAN and on the same k-points, another state, with opposed spins and no net moment, has a gap that is 0.06 eV wider.", "A distortion to a lower symmetry strains the crystal by up to 0.6% and shifts atoms by up to 0.04 Å, which is averaged out in the structure that is given.", "Without a U, the gap in r²SCAN of a compound with moments on an open d shell can be several times too narrow."]}, "run_times": {"this_property": ["r²SCAN single point with electric field gradients (10 atoms, 6×6×6 k-mesh, spin-polarised): 36 s on 4 vCPUs (Intel Xeon).", "r²SCAN single point (10 atoms, 6×6×6 k-mesh, spin-polarised): 41 s on 4 vCPUs (Intel Xeon).", "Together these used 5.1 vCPU-minutes."]}}